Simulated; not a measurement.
{"formula": "CdAlSbS", "space_group": "R3m", "property": "refractive index and optical absorption", "method": {"name": "r²SCAN+rVV10 by independent particles, moved to HSE06's gap, without excitons, local fields, phonons or spin–orbit coupling", "program": "dft", "known_error": "In our tests on 54 crystals with direct gaps over 1.2 eV, it missed the refractive index measured below the gap by 3% on average, while Abbe numbers were about a quarter too high, and absorption near the edge was often only half the measured."}, "notes": ["If p, d or f levels of Sb form a band edge, spin–orbit coupling mixes them, which can brighten a weak or forbidden transition, though not one that parity forbids, and can shrink the spread between polarisations.", "The onsets share the error of HSE06's gap. In our tests on 150 semiconductors to which it gave 1 to 4 eV, HSE06 missed the measured gap by 0.3 eV on average, and was up to about 1 eV too narrow in ionic ones.", "The remaining notes are on the crystal's structure and ground state.", "Without spin–orbit coupling, a narrow gap in r²SCAN+rVV10 of a compound of Sb, Te, Hg or Tl can be too wide as well as too narrow.", "With spin–orbit coupling a gap in r²SCAN+rVV10 is usually too narrow, so it needn't be nearer the real one than the gap without."], "caution": "Some of these results are doubtful; see the notes after them.", "structure": {"cell": {"a": 4.265, "c": 20.565}, "sites": [["Cd", "3a", 0, 0, 0], ["Al", "3a", 0, 0, 0.4884], ["Sb", "3a", 0, 0, 0.8658], ["S", "3a", 0, 0, 0.3772]], "relaxed_in": "r²SCAN+rVV10", "starting_structure": "a calculated one, made by putting other elements into a structure from the Materials Project or the Crystallography Open Database and relaxing it with the learned potential PET-OMat"}, "values": {"refractive_index_at_long_wavelengths": 2.72, "electronic_permittivity": 7.37, "refractive_index_at_589_nm": 3.02, "refractive_index_at_589_nm_by_polarisation": {"across c": 2.98, "along c": 3.1}, "birefringence_at_long_wavelengths": 0.027, "birefringence_at_589_nm": 0.124, "abbe_number": null, "onset_of_direct_absorption_at_1_per_μm_eV": 2.06, "onset_above_band_gap_eV": 1.01, "onset_of_direct_absorption_at_10_per_μm_eV": 3.26, "direct_absorption_at_589_nm_per_μm": 1.4, "efficiency_of_an_ideal_solar_cell_0.5_μm_thick_by_direct_absorption_percent": 16.0}, "ground_state": {"method": "r²SCAN+rVV10", "program": "dft", "energy_above_hull_meV_per_atom": 36, "magnetic_order": "none"}, "notes_on_the_results": {"notes": ["Every transition is moved up by 0.41 eV, which makes the least direct gap 1.05 eV, as in HSE06. That is also its band gap.", "The transition across r²SCAN+rVV10's least direct gap, at Γ, is weak: its Kane energy 2|p|²/m is 0.76 eV, as a mean over polarisations (1.1 across c and 0.00 along c). That is summed over the 2 transitions within about 0.03 eV of the lowest. The first transition at that point whose mean Kane energy is 1 eV or more lies 0.98 eV higher.", "Direct absorption that is under 1 per μm, but can still matter in a thick piece, begins at the least direct gap of 1.05 eV.", "Some polarisation reaches 1 per μm at 2.02 eV, and at 2.52 eV all of them do, a spread of 0.50 eV. By axis, it is first reached at 2.52 eV across c and 2.02 eV along c.", "Up to 8 eV, the mean ε₂, smoothed, has a peak of 15 at 4.1 eV.", "Light of 589 nm lies above the direct gap, so the index there is the real part of a complex one, which we haven't tested and which can change fast with the wavelength. The mean index rises by 0.2067 from 656 to 486 nm, for an Abbe number of 9.8, which doesn't count, since the crystal absorbs at or near those wavelengths.", "Sunlight (AM1.5G) offers 45.7 mA/cm² above the band gap of 1.05 eV, of which a film 500 nm thick on a mirror, with no reflection at its front, absorbs 23.5. With only the radiative loss of a perfect absorber with that gap, a film's efficiency would be 16.0%.", "Spin–orbit coupling, which is left out, narrows the least direct gap by 0.21 eV, and may move the onsets by as much. The absorption at 589 nm could then be much stronger."]}, "run_times": {"this_property": ["HSE06 single point with band energies (4 atoms, 196 k-points, bands at 1 k-point): 50 s on 16 vCPUs (AMD EPYC).", "r²SCAN+rVV10 single point with independent-particle optics, 2 runs (4 atoms, 320 k-points): 8 s (1 k-point for the optics, 7 empty bands) and 2.0 min (21 empty bands) on 4 vCPUs (AMD EPYC).", "Together these used 22 vCPU-minutes."]}}